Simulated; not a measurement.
{"formula": "Nb12Sn3Sb", "space_group": "Pmmm", "property": "Mössbauer parameters", "of": {"nucleus": "121Sb"}, "method": {"name": "r²SCAN", "program": "dft", "known_error": "In our tests its isomer shifts missed 16 measured ones by 0.5 mm/s on average, and its quadrupole couplings missed 83 measured ones of various elements, three of them Sb's, by 10% in the median."}, "notes": ["The parameters are for atoms at rest. Velocities are for the γ ray of 37.13 keV. The coupling is eQVzz, for the ground level's tabulated quadrupole moment Q of −543 mb (Stone, IAEA, INDC(NDS)-0833, 2021).", "The isomer shift is against InSb, from the density at the nucleus by a straight line that is fitted to the measured shifts of 16 sites. In our tests that line put InSb itself at +0.47 mm/s, and not at zero. How well it ranks similar crystals hasn't been tested.", "Spin–orbit coupling is left out, which can move the gradients at and beside Sn and Sb. In our tests it moved some heavy elements' by next to nothing, and Bi's in Bi₂Se₃ by over half."], "caution": "Some of these results are doubtful; see the notes after them.", "values": {"sites": {"Sb": {"isomer_shift_mm_per_s": 3.25, "quadrupole_coupling_mm_per_s": -0.01}}}, "structure": {"cell": {"a": 5.296, "b": 5.288, "c": 10.623}, "sites": [["Nb", "2m", 0, 0.2502, 0], ["Nb", "2n", 0, 0.2516, 0.5], ["Nb", "2s", 0.5, 0, 0.1244], ["Nb", "2s", 0.5, 0, 0.3759], ["Nb", "4x", 0.2538, 0.5, 0.251], ["Sn", "1f", 0.5, 0.5, 0], ["Sn", "2q", 0, 0, 0.25], ["Sb", "1h", 0.5, 0.5, 0.5]], "relaxed_in": "r²SCAN", "starting_structure": "a calculated one from the Materials Project"}, "ground_state": {"method": "r²SCAN", "program": "dft", "energy_above_hull_meV_per_atom": 1, "magnetic_order": "none"}, "notes_on_the_results": {"notes": ["At Sb, a coarser mesh of k-points changes the quadrupole coupling by 0.01 mm/s.", "So its gradient, in 10²¹ V/m², isn't given as a value: Vzz = +0.026 along a and η = 0.58.", "By Löwdin's projections, Sb's valence shell holds 1.35 s and 3.47 p electrons, of which the p orbital along the axis of Vzz holds 1.16 electrons, and the two across it 1.16 each on average. These counts move charge from anions to cations, so they compare only between sites with like neighbours, and to about 0.03 electron. In our tests an imbalance of under 0.2 electron followed the gradient poorly. In a few test crystals an s electron was worth about −19 mm/s of shift, and a p electron +1."]}, "run_times": {"this_property": ["r²SCAN single point with electric field gradients, 2 runs (16 atoms): 11 s (294 k-points) and 18 s (648 k-points) on 16 vCPUs (AMD EPYC).", "r²SCAN single point (16 atoms, 294 k-points): 18 s on 16 vCPUs (AMD EPYC).", "Together these used 13 vCPU-minutes."]}}